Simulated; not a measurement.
{"material": "amorphous SiO₂/largely crystalline HfO₂ with an oxide layer of 50% Ag and 50% Sn", "family": "dipole layers between amorphous silica and largely crystalline hafnia", "design": {"dopant": "Ag", "codopant": "Sn", "share": 50}, "added_cations_1e14_per_cm2": {"Ag": 3.63, "Sn": 3.63}, "method": "Learned potentials made this structure. NEP89 quenched the two films, and PET-MAD relaxed them, and then, with every mass set to 25 u, melted the middle of the stack at 5000 K, held it at 3200 K for 4.5 ps, cooled it to 1400 K in 9 ps and then to 100 K, and relaxed it. r²SCAN at 500 eV (PAW, Γ point, dipole correction) then relaxed it for up to 12 steps, towards 0.12 eV/Å. Atoms tagged 0 stayed where the potentials put them, and those tagged 2 moved as one body. The undoped stacks' and crystalline oxides' values were calculated beforehand in the DFT code, with the same PAW files. A threshold shift is the vacuum step of a blank, which is the same stack with a layer of HfO₂, less this stack's.", "check_against_measurements": "This method missed its check: for six elements, differences between mean shifts were 0.32 V off, where 0.25 was allowed and predicting no change gives 0.44. That supports a large change's direction, and not its size. The other quantities are unchecked. No measured shift was compared for Ag. No measured shift was compared for Sn.", "limits": "There is no silicon channel, gate metal or fixed charge, and the layer was put at the interface by hand. The potentials have no explicit long-range electrostatics. PET-MAD's energies favour large dipoles more than r²SCAN's do, so it probably exaggerates differences between layers. The slab's free faces can set its gap. The melt's height is fixed by an assumed volume for each oxide, which the added thickness mostly repeats.", "note": "This is one small glass. Its step scatters from glass to glass by 0.6 to 1.2 V, depending on the layer, so only the mean of many is a prediction. A state's shares are as the DFT code divides it among the atoms, and another division would give other shares.", "zero_of_the_shifts": "The blank only adds HfO₂ to HfO₂, which should shift nothing, yet its vacuum step lies 0.26 ± 0.05 V from that of the stack with no layer, for an unknown cause. So the zero of these shifts is unsure by about that much, and those from the blank were mostly more negative than the measured ones.", "threshold_shift_of_all_cells_V": {"mean": -0.548, "standard_error": 0.089, "cells": 108, "mean_from_the_stack_with_no_layer": -0.274}, "left_out_of_the_mean_because": "the gap was under 0.2 eV", "r2SCAN": {"vacuum_step_hafnia_less_silica_eV": 0.808, "slab_gap_eV": 0.003, "highest_filled_state_shares": {"O": 0.72, "Si": 0.0, "Hf": 0.04, "Sn": 0.0, "Ag": 0.24}, "lowest_empty_state_shares": {"O": 0.49, "Si": 0.02, "Hf": 0.01, "Sn": 0.2, "Ag": 0.28}, "threshold_shift_V": -2.649, "largest_force_left_eV_per_angstrom": 0.084, "dopants": {"Ag": {"effective_coordination_number": 3.38, "oxygen_bond_angstrom": 2.35, "share_of_its_oxygens_on_Si": 0.73, "share_of_its_oxygens_on_Hf": 0.2}, "Sn": {"effective_coordination_number": 4.4, "oxygen_bond_angstrom": 2.035, "share_of_its_oxygens_on_Si": 0.2, "share_of_its_oxygens_on_Hf": 0.73}}, "Si_O_Si_bridges": 43, "oxygens_on_one_Si": 10, "O_O_bonds": 0}, "structure_from_the_learned_potentials": {"cell_angstrom": [10.5, 10.5, 29.0], "elements": "O Si O Si O O Si Si O Si O Si O O O O Si O O O O Si Si O O O Si O O O O O Si O O O O Si O O O O Si O O Si Si Si O O O Si O O Si O O O O O O Si Si O O O O O Si Si Si Si O Hf O O Hf O O O Hf Hf O O O Hf O Hf O Hf O O Hf O O O O Hf O O O O O Hf Hf O O Hf Hf O O Hf Hf O Hf O O Hf O O O O O O O O Hf O Hf O Hf O O O O O O Hf O O O Hf Hf Hf Sn O Sn O O O Ag Sn O Sn O Ag O O O O Ag Ag", "tags": "001110000111110001010111100110010101011101101011111100110110000000000011112222222112121111212222121111112121222222222121111222211122121211112111111111111111111111", "positions_angstrom": [[10.264, 2.8, 5.482], [2.263, 7.018, 7.026], [0.69, 5.908, 13.63], [8.521, 0.274, 12.869], [1.456, 6.55, 11.076], [3.798, 2.827, 8.271], [10.419, 5.594, 7.522], [8.931, 3.667, 5.991], [3.517, 6.931, 6.023], [1.241, 7.08, 12.627], [6.31, 1.499, 10.235], [3.026, 2.991, 9.742], [7.359, 4.049, 11.467], [3.813, 10.48, 9.955], [2.628, 7.058, 8.607], [5.298, 7.05, 7.847], [6.586, 6.3, 8.439], [3.261, 0.638, 12.952], [7.691, 7.498, 8.504], [6.336, 5.608, 9.835], [1.378, 5.684, 6.843], [10.413, 5.928, 15.123], [6.39, 8.573, 12.114], [8.814, 2.44, 9.871], [1.466, 9.735, 10.949], [4.754, 1.205, 6.33], [3.985, 2.627, 6.667], [6.222, 9.347, 10.639], [9.677, 0.121, 11.726], [5.816, 10.239, 8.3], [1.142, 0.468, 6.112], [5.051, 8.808, 12.881], [9.658, 3.0, 8.552], [10.498, 8.155, 12.44], [2.437, 2.69, 6.118], [4.922, 2.692, 13.498], [10.167, 6.987, 8.298], [7.321, 5.688, 11.092], [3.844, 2.728, 11.14], [7.805, 1.682, 12.349], [7.506, 3.908, 5.204], [2.446, 4.504, 9.698], [5.448, 0.063, 9.891], [3.308, 9.922, 7.422], [6.848, 6.963, 12.009], [5.055, 7.336, 6.26], [2.137, 0.097, 9.768], [9.059, 7.315, 9.409], [4.048, 6.349, 10.841], [7.601, 9.439, 12.809], [8.794, 6.158, 10.519], [3.553, 2.2, 12.721], [1.452, 8.335, 6.518], [1.031, 9.946, 8.519], [2.708, 6.138, 10.055], [1.962, 1.712, 9.828], [5.306, 8.948, 6.036], [8.867, 5.61, 14.965], [2.466, 7.84, 13.313], [5.923, 6.235, 5.394], [10.247, 4.506, 8.704], [1.723, 9.815, 7.097], [6.281, 4.722, 5.966], [6.855, 5.044, 7.455], [4.933, 3.802, 6.038], [8.547, 2.899, 7.373], [9.44, 5.187, 6.3], [0.447, 2.175, 7.967], [0.943, 2.064, 6.397], [4.836, 10.209, 6.995], [10.459, 9.281, 11.316], [7.508, 2.459, 10.952], [9.275, 5.017, 17.959], [5.961, 9.575, 16.535], [0.627, 6.381, 23.732], [0.622, 8.822, 23.794], [9.376, 2.434, 23.371], [2.372, 6.43, 21.774], [4.122, 6.379, 23.731], [2.374, 1.182, 21.79], [2.373, 7.676, 23.363], [4.39, 3.975, 18.472], [10.288, 7.914, 18.756], [9.373, 9.155, 21.98], [5.617, 8.034, 17.961], [5.876, 2.434, 23.371], [3.993, 10.469, 20.214], [5.743, 1.187, 19.651], [6.879, 0.761, 15.634], [1.038, 8.645, 17.108], [5.87, 6.434, 21.773], [8.841, 2.458, 17.073], [0.626, 5.017, 22.255], [2.374, 3.9, 21.974], [7.624, 8.822, 23.796], [0.624, 3.579, 23.79], [7.511, 0.099, 20.041], [9.373, 7.678, 23.364], [3.942, 2.369, 19.594], [4.453, 7.759, 20.24], [7.867, 7.824, 19.577], [10.258, 10.241, 17.457], [2.742, 4.899, 17.806], [9.316, 6.299, 19.644], [4.124, 10.269, 22.272], [0.523, 10.479, 20.136], [9.376, 6.43, 21.777], [3.548, 9.352, 14.103], [7.625, 10.27, 22.274], [5.875, 3.905, 21.976], [7.625, 1.137, 23.748], [2.374, 2.432, 23.372], [0.624, 10.269, 22.272], [9.378, 3.9, 21.972], [7.627, 5.016, 22.253], [0.627, 1.135, 23.748], [4.122, 8.821, 23.792], [9.0, 9.502, 19.081], [4.125, 1.135, 23.747], [1.44, 2.414, 18.279], [4.538, 5.108, 20.071], [0.694, 4.603, 15.856], [4.31, 0.427, 15.456], [5.875, 9.159, 21.984], [7.627, 3.579, 23.786], [5.874, 1.186, 21.79], [5.873, 7.677, 23.363], [9.198, 0.492, 14.283], [3.975, 8.902, 18.822], [5.198, 0.076, 18.039], [4.124, 5.016, 22.255], [2.373, 9.155, 21.981], [7.605, 5.293, 20.14], [9.375, 1.181, 21.791], [4.733, 8.39, 15.477], [7.622, 6.382, 23.727], [2.58, 7.799, 17.928], [2.133, 1.138, 19.706], [0.481, 5.068, 19.903], [7.901, 9.688, 17.311], [4.123, 3.578, 23.788], [5.991, 6.627, 19.613], [8.938, 0.717, 16.256], [2.527, 1.085, 16.468], [0.846, 4.324, 18.004], [2.451, 10.422, 18.115], [5.431, 2.168, 15.362], [6.689, 3.684, 15.623], [3.943, 2.666, 16.635], [6.016, 5.271, 17.883], [8.45, 3.639, 14.138], [0.585, 3.152, 14.232], [2.047, 9.7, 15.615], [7.575, 3.982, 17.431], [2.376, 3.194, 13.305], [4.001, 6.508, 16.591], [0.91, 1.728, 15.571], [6.33, 2.759, 18.546], [0.294, 7.272, 15.918], [9.493, 8.733, 10.065], [8.298, 10.452, 9.056], [4.063, 5.156, 12.649]]}, "structure_after_r2SCAN": {"cell_angstrom": [10.5, 10.5, 29.0], "elements": "O Si O Si O O Si Si O Si O Si O O O O Si O O O O Si Si O O O Si O O O O O Si O O O O Si O O O O Si O O Si Si Si O O O Si O O Si O O O O O O Si Si O O O O O Si Si Si Si O Hf O O Hf O O O Hf Hf O O O Hf O Hf O Hf O O Hf O O O O Hf O O O O O Hf Hf O O Hf Hf O O Hf Hf O Hf O O Hf O O O O O O O O Hf O Hf O Hf O O O O O O Hf O O O Hf Hf Hf Sn O Sn O O O Ag Sn O Sn O Ag O O O O Ag Ag", "tags": "001110000111110001010111100110010101011101101011111100110110000000000011112222222112121111212222121111112121222222222121111222211122121211112111111111111111111111", "positions_angstrom": [[10.264, 2.8, 5.482], [2.263, 7.018, 7.026], [0.666, 5.926, 13.457], [8.539, 0.319, 12.791], [1.4, 6.602, 10.967], [3.798, 2.827, 8.271], [10.419, 5.594, 7.522], [8.931, 3.667, 5.991], [3.517, 6.931, 6.023], [1.218, 7.132, 12.508], [6.308, 1.524, 10.213], [3.006, 3.02, 9.701], [7.346, 4.082, 11.462], [3.82, 10.486, 9.946], [2.628, 7.058, 8.607], [5.298, 7.05, 7.847], [6.586, 6.3, 8.439], [3.212, 0.745, 12.816], [7.691, 7.498, 8.504], [6.32, 5.627, 9.839], [1.378, 5.684, 6.843], [10.394, 6.014, 14.939], [6.418, 8.625, 12.08], [8.799, 2.476, 9.869], [1.463, 9.764, 10.942], [4.754, 1.205, 6.33], [3.985, 2.627, 6.667], [6.272, 9.375, 10.598], [9.634, 0.172, 11.588], [5.816, 10.239, 8.3], [1.142, 0.468, 6.112], [5.075, 8.927, 12.813], [9.658, 3.0, 8.552], [10.47, 8.21, 12.396], [2.437, 2.69, 6.118], [4.909, 2.802, 13.366], [10.167, 6.987, 8.298], [7.31, 5.722, 11.091], [3.895, 2.776, 11.035], [7.794, 1.726, 12.328], [7.506, 3.908, 5.204], [2.406, 4.522, 9.655], [5.454, 0.08, 9.879], [3.308, 9.922, 7.422], [6.842, 7.007, 11.996], [5.055, 7.336, 6.26], [2.147, 0.116, 9.764], [9.058, 7.322, 9.399], [4.01, 6.344, 10.849], [7.637, 9.472, 12.781], [8.782, 6.176, 10.516], [3.55, 2.294, 12.597], [1.452, 8.335, 6.518], [1.031, 9.946, 8.519], [2.686, 6.142, 10.032], [1.96, 1.729, 9.821], [5.306, 8.948, 6.036], [8.842, 5.664, 14.73], [2.46, 7.865, 13.181], [5.923, 6.235, 5.394], [10.247, 4.506, 8.704], [1.723, 9.815, 7.097], [6.281, 4.722, 5.966], [6.855, 5.044, 7.455], [4.933, 3.802, 6.038], [8.547, 2.899, 7.373], [9.44, 5.187, 6.3], [0.447, 2.175, 7.967], [0.943, 2.064, 6.397], [4.836, 10.209, 6.995], [10.443, 9.322, 11.256], [7.484, 2.499, 10.93], [9.3, 5.146, 17.684], [5.981, 9.612, 16.316], [0.625, 6.494, 23.457], [0.62, 8.935, 23.518], [9.375, 2.547, 23.095], [2.371, 6.543, 21.498], [4.121, 6.492, 23.455], [2.372, 1.295, 21.514], [2.371, 7.789, 23.087], [4.394, 4.073, 18.217], [10.276, 8.009, 18.481], [9.372, 9.268, 21.705], [5.597, 8.104, 17.731], [5.874, 2.547, 23.096], [3.992, 10.577, 19.935], [5.731, 1.278, 19.398], [6.903, 0.809, 15.378], [0.981, 8.762, 16.893], [5.869, 6.547, 21.497], [8.828, 2.581, 16.842], [0.624, 5.13, 21.98], [2.372, 4.013, 21.698], [7.623, 8.936, 23.52], [0.623, 3.692, 23.514], [7.503, 0.209, 19.772], [9.372, 7.791, 23.088], [3.952, 2.469, 19.322], [4.412, 7.855, 19.989], [7.865, 7.928, 19.357], [10.259, 10.376, 17.265], [2.756, 5.022, 17.465], [9.3, 6.411, 19.391], [4.122, 10.382, 21.996], [0.533, 10.576, 19.865], [9.375, 6.543, 21.501], [3.478, 9.44, 13.939], [7.624, 10.383, 21.998], [5.874, 4.018, 21.701], [7.624, 1.25, 23.473], [2.373, 2.545, 23.096], [0.622, 10.382, 21.997], [9.376, 4.013, 21.696], [7.626, 5.13, 21.977], [0.626, 1.248, 23.473], [4.12, 8.934, 23.516], [9.009, 9.614, 18.896], [4.124, 1.248, 23.472], [1.456, 2.545, 18.042], [4.508, 5.219, 19.789], [0.677, 4.707, 15.657], [4.334, 0.472, 15.248], [5.874, 9.272, 21.708], [7.626, 3.692, 23.511], [5.873, 1.299, 21.514], [5.872, 7.79, 23.087], [9.312, 0.553, 14.146], [3.957, 8.993, 18.57], [5.222, 0.148, 17.776], [4.122, 5.129, 21.979], [2.371, 9.268, 21.705], [7.603, 5.37, 19.831], [9.373, 1.294, 21.515], [4.611, 8.41, 15.342], [7.621, 6.495, 23.451], [2.543, 7.905, 17.665], [2.138, 1.244, 19.459], [0.495, 5.192, 19.642], [7.903, 9.765, 17.1], [4.122, 3.69, 23.512], [5.976, 6.731, 19.36], [8.931, 0.815, 16.092], [2.539, 1.179, 16.241], [0.857, 4.439, 17.788], [2.449, 10.519, 17.862], [5.474, 2.22, 15.198], [6.717, 3.76, 15.413], [3.952, 2.741, 16.391], [6.002, 5.366, 17.618], [8.452, 3.705, 14.004], [0.602, 3.276, 14.044], [1.998, 9.823, 15.378], [7.578, 4.099, 17.262], [2.368, 3.325, 13.106], [3.777, 6.611, 16.279], [0.917, 1.872, 15.37], [6.311, 2.844, 18.272], [0.236, 7.387, 15.674], [9.499, 8.746, 10.019], [8.31, 10.502, 9.046], [4.198, 5.166, 12.635]]}, "run_times": ["melt and quench of 2 cells with the learned potential PET-MAD, 64 runs (162 atoms): 2,588 to 4,811 s each on 4 vCPUs (AMD EPYC, Intel Xeon).", "r²SCAN relaxation, 127 runs (162 atoms): 123 to 1,212 s each on 16 vCPUs (AMD EPYC, Intel Xeon).", "HSE06 single point, 3 runs (162 atoms): 427 to 565 s each on 16 vCPUs (AMD EPYC)."]}